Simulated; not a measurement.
{"material": "amorphous Hf₅₂Y₂₇Si₂₁ oxide", "family": "amorphous high-κ oxides", "design": {"base": "Hf", "second": "Si", "second_percent": 21, "third": "Y", "third_percent": 27, "fourth": null, "fourth_percent": 0, "nitrogen": 0}, "nominal_atomic_percent": {"Hf": 18.15, "O": 65.1, "Si": 7.33, "Y": 9.42}, "method": "One cell of this glass, which learned potentials quenched from the melt and DFT then relaxed. One cell's values scatter about the glass's. Springs kept the hot anions from pairing. So fast a quench leaves more disorder than a real glass has, and the composition may really crystallise or unmix. VASP then calculated the cells in r²SCAN+rVV10 at one k-point, without spin. A cell counts as relaxed if no force is over 0.15 eV/Å. A learned potential proposes how the ions follow a strain or a field, and directions in which it slides are pinned. That can leave one cell's modulus a fifth too high. The moduli are Voigt's averages, an upper bound. Neighbours are counted within 1.32 times the cation's usual distance to its three nearest anions, and their means are over the cations. The mean bond length averages each kind of bond's median. The formation energy is from the elements' crystals and molecules, whose runs had their own cutoff and k-meshes, with no correction. The electrons' responses are plain r²SCAN's. The spectrum is of independent electrons on a finer mesh, with the empty bands raised by HSE06's shift. Tauc's line is fitted where α is 30,000 to 200,000 per cm, and no gap is given where it ends well below the cells' lowest transitions. The index is at 633 nm, from ε∞ in a finite field, with that spectrum's dispersion.", "check_against_measurements": {"summary": "Against measurements on dense films and bulk glasses of oxides and oxynitrides, this method's mean error, and its root-mean-square error in a change, were: density 1% low and 5% (45 cases); Young's modulus 18% low and 21% (29 cases); index 1% high and 3% (34 cases); dielectric constant κ 3% low and 37% (76 cases); Tauc gap 13% low and 23% (31 cases, and 1 with no value). Over amorphous materials of all sorts, they were 1% high and 2% for 50 bond lengths, and 1% high and 13% for 53 coordination numbers. No formation energy or thermal conductivity was compared.", "properties": {"density": {"bar": "met", "least_change_taken_as_resolved": "12%"}, "Young's modulus": {"bar": "missed, with an error in a change of 21% (23% among films), against a bar of 11% and 64% for predicting no change", "least_change_taken_as_resolved": "26%"}, "refractive index": {"bar": "missed, with an error in a change of 4.1% among films, against a bar of 3.5% and 19% for predicting no change", "least_change_taken_as_resolved": "7%"}, "dielectric constant κ": {"bar": "missed, with an error in a change of 37% (45% among films), against a bar of 15% and 90% for predicting no change", "least_change_taken_as_resolved": "57%"}, "Tauc gap": {"bar": "missed, with an error in a change of 23%, against a bar of 9% and 39% for predicting no change", "least_change_taken_as_resolved": "26%"}, "mean bond length": {"bar": "missed, with an error in a change of 2.7% among films, against a bar of 2% and 22% for predicting no change", "least_change_taken_as_resolved": "4%"}, "mean coordination number": {"bar": "missed, with an error in a change of 13% (15% among films), against a bar of 10% and 69% for predicting no change", "least_change_taken_as_resolved": "17%"}}}, "atoms_in_the_cell": {"Hf": 18, "O": 65, "Si": 7, "Y": 10}, "density_g_per_cm3": 7.247, "youngs_modulus_gpa": 126.522, "mean_coordination": 6.229, "mean_bond_length_angstrom": 2.117, "formation_energy_ev_per_atom": -3.647, "static_dielectric_constant": 17.458, "refractive_index": 1.99, "tauc_gap_ev": 5.792, "bulk_modulus_gpa": 116.08, "shear_modulus_gpa": 47.985, "electronic_dielectric_constant": 3.858, "hse06_gap_between_levels_at_gamma_ev": 5.671, "failures": [], "structure_from_the_learned_potential": {"cubic_cell_side_angstrom": 10.748, "positions_angstrom": {"Hf": [[3.392, 4.275, 10.012], [1.764, 10.021, 7.235], [10.118, 10.697, 9.743], [3.303, 6.7, 2.393], [8.612, 5.043, 4.617], [7.636, 4.379, 1.266], [3.466, 6.433, 7.174], [1.693, 4.434, 4.237], [6.719, 7.241, 2.593], [9.616, 3.566, 9.755], [5.261, 4.723, 4.319], [1.183, 7.727, 4.881], [3.305, 9.788, 1.702], [5.692, 1.022, 3.475], [3.697, 0.35, 9.399], [9.619, 7.456, 7.371], [6.003, 9.334, 7.887], [1.197, 7.822, 9.992]], "O": [[0.753, 3.483, 2.487], [4.889, 9.979, 3.003], [1.3, 4.483, 10.029], [7.827, 1.186, 7.096], [6.111, 2.295, 5.048], [9.182, 5.108, 0.203], [2.753, 8.261, 6.174], [7.989, 3.746, 8.67], [2.702, 8.404, 3.541], [2.368, 2.629, 4.927], [10.618, 10.508, 0.978], [7.255, 8.304, 4.27], [8.745, 3.616, 2.893], [10.664, 0.223, 7.75], [10.617, 3.836, 7.922], [9.685, 6.411, 5.641], [2.376, 0.644, 2.94], [5.23, 7.466, 7.063], [5.717, 3.676, 0.453], [0.497, 6.387, 8.391], [6.0, 3.035, 7.382], [10.215, 1.422, 3.475], [2.6, 1.054, 7.766], [10.578, 8.386, 3.367], [5.191, 1.202, 1.257], [3.192, 3.028, 0.944], [1.87, 5.933, 5.604], [5.075, 2.99, 2.949], [4.774, 5.422, 8.896], [8.212, 0.2, 10.025], [10.594, 7.301, 0.851], [1.613, 9.625, 9.257], [0.301, 8.636, 6.434], [4.942, 7.773, 1.741], [9.082, 6.292, 2.841], [8.856, 10.326, 4.979], [7.345, 0.464, 2.643], [6.212, 10.041, 5.82], [6.815, 6.226, 0.726], [3.609, 5.705, 0.666], [1.313, 0.233, 5.39], [4.304, 4.789, 6.077], [10.015, 8.529, 9.282], [5.752, 0.263, 9.08], [3.948, 0.59, 5.06], [4.924, 6.742, 3.946], [2.855, 7.151, 8.991], [2.522, 4.525, 7.882], [10.701, 1.891, 10.129], [7.984, 8.696, 6.914], [7.853, 8.635, 1.53], [3.992, 9.677, 7.898], [6.878, 5.3, 5.564], [8.413, 3.214, 5.745], [4.459, 9.575, 0.024], [6.592, 8.407, 9.572], [4.168, 2.463, 9.242], [10.487, 3.872, 4.68], [3.389, 4.872, 3.318], [1.084, 6.244, 3.075], [2.406, 8.08, 0.93], [2.622, 0.41, 0.364], [6.859, 5.196, 3.095], [8.312, 6.443, 8.445], [8.187, 2.725, 0.288]], "Si": [[10.17, 3.004, 3.298], [7.667, 9.353, 5.444], [4.722, 2.757, 1.363], [2.467, 0.991, 4.528], [7.117, 2.413, 6.334], [1.0, 4.818, 8.443], [10.479, 7.029, 2.438]], "Y": [[1.166, 1.657, 1.233], [6.638, 5.284, 7.72], [9.303, 10.192, 2.729], [4.739, 7.313, 10.308], [9.854, 1.27, 6.063], [6.582, 10.19, 0.533], [3.811, 2.694, 6.938], [8.519, 7.259, 10.486], [4.537, 8.821, 4.924], [6.7, 2.192, 9.443]]}}, "structure_relaxed_by_dft": {"cubic_cell_side_angstrom": 10.694, "positions_angstrom": {"Hf": [[3.335, 4.249, 9.962], [1.759, 9.978, 7.177], [10.073, 10.635, 9.685], [3.289, 6.672, 2.393], [8.592, 5.028, 4.596], [7.586, 4.368, 1.263], [3.443, 6.396, 7.138], [1.683, 4.404, 4.191], [6.674, 7.218, 2.6], [9.619, 3.567, 9.742], [5.25, 4.687, 4.317], [1.122, 7.658, 4.873], [3.302, 9.726, 1.706], [5.65, 0.992, 3.504], [3.654, 0.349, 9.354], [9.578, 7.434, 7.324], [5.999, 9.328, 7.835], [1.2, 7.783, 9.942]], "O": [[0.735, 3.53, 2.429], [4.879, 9.895, 3.019], [1.213, 4.448, 9.945], [7.777, 1.173, 7.09], [5.973, 2.313, 5.097], [9.125, 5.111, 0.216], [2.695, 8.198, 6.17], [7.987, 3.749, 8.651], [2.675, 8.355, 3.546], [2.389, 2.617, 4.887], [10.588, 10.377, 0.944], [7.298, 8.276, 4.238], [8.682, 3.604, 2.894], [10.612, 0.241, 7.715], [10.56, 3.742, 7.817], [9.749, 6.406, 5.557], [2.399, 0.631, 2.93], [5.207, 7.448, 7.024], [5.705, 3.617, 0.462], [0.488, 6.337, 8.29], [5.983, 3.038, 7.41], [10.224, 1.405, 3.292], [2.566, 1.068, 7.712], [10.519, 8.338, 3.336], [5.116, 1.154, 1.295], [3.156, 3.018, 0.958], [1.878, 5.876, 5.578], [5.063, 2.968, 2.955], [4.733, 5.38, 8.869], [8.162, 0.201, 9.974], [10.543, 7.246, 0.824], [1.634, 9.578, 9.193], [0.272, 8.635, 6.401], [4.9, 7.763, 1.725], [9.02, 6.25, 2.81], [8.857, 10.337, 4.953], [7.305, 0.479, 2.663], [6.2, 10.043, 5.733], [6.748, 6.204, 0.723], [3.568, 5.668, 0.67], [1.257, 0.262, 5.351], [4.334, 4.782, 6.088], [9.975, 8.48, 9.208], [5.713, 0.268, 9.054], [3.905, 0.534, 5.079], [4.913, 6.724, 3.934], [2.835, 7.087, 8.964], [2.511, 4.482, 7.835], [10.668, 1.863, 10.088], [7.952, 8.689, 6.873], [7.811, 8.596, 1.518], [3.99, 9.66, 7.797], [6.882, 5.337, 5.538], [8.324, 3.203, 5.702], [4.419, 9.511, 10.689], [6.569, 8.377, 9.515], [4.114, 2.447, 9.215], [10.44, 3.763, 4.678], [3.393, 4.847, 3.319], [1.068, 6.196, 3.063], [2.378, 8.038, 0.933], [2.598, 0.397, 0.373], [6.817, 5.173, 3.085], [8.27, 6.42, 8.385], [8.208, 2.709, 0.318]], "Si": [[10.12, 2.99, 3.24], [7.668, 9.355, 5.398], [4.683, 2.724, 1.376], [2.449, 0.981, 4.515], [7.055, 2.401, 6.332], [0.972, 4.763, 8.332], [10.423, 6.983, 2.408]], "Y": [[1.14, 1.616, 1.26], [6.59, 5.269, 7.687], [9.251, 10.127, 2.696], [4.735, 7.26, 10.256], [9.839, 1.339, 6.068], [6.525, 10.125, 0.533], [3.821, 2.659, 6.897], [8.463, 7.24, 10.424], [4.491, 8.776, 4.949], [6.717, 2.173, 9.418]]}}, "run_times": ["melt and quench on the learned potential PET-MAD-S 1.6 (with VASP's single points, to correct its pressure), 6 runs (98 to 103 atoms): 6,054 to 7,812 s each on 4 vCPUs (AMD EPYC).", "r²SCAN+rVV10 relaxation in VASP, 6 runs (98 to 103 atoms): 264 to 764 s each on 16 vCPUs (AMD EPYC, Intel Xeon).", "r²SCAN response to a field in VASP, 4 runs (98 to 100 atoms): 994 to 2,345 s each on 16 vCPUs (AMD EPYC, Intel Xeon).", "r²SCAN+rVV10 force constants in VASP, 4 runs (98 to 100 atoms): 741 to 1,071 s each on 16 vCPUs (AMD EPYC).", "r²SCAN+rVV10 elastic constants in VASP, 5 runs (98 to 103 atoms): 900 to 1,162 s each on 16 vCPUs (AMD EPYC, Intel Xeon).", "HSE06 levels in VASP, 4 runs (98 to 100 atoms): 114 to 282 s each on 16 vCPUs (AMD EPYC, Intel Xeon).", "r²SCAN optical spectrum in VASP, 4 runs (98 to 100 atoms): 613 to 1,107 s each on 16 vCPUs (AMD EPYC, Intel Xeon).", "r²SCAN+rVV10 elastic constants in VASP, with no result: 1,373 s on 16 vCPUs (Intel Xeon)."]}